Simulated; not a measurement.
{"formula": "Cs2MgZnAs2", "space_group": "Ibam", "property": "orbital make-up of the electronic states", "method": {"name": "r²SCAN+rVV10, with Löwdin's projections of the states", "program": "our DFT code", "known_error": "In our tests on 61 crystals, our DFT code and VASP agreed within 0.05 eV on a centre and 1 point on a share nine times in ten, but another choice of orbitals often changes a share by 10 to 60% of itself, and typically moves a centre by 0.1 eV, or by 0.3 for an early metal's d and 0.7 for a metal's p."}, "notes": ["Our DFT code projects the states on free atoms' orbitals, made orthogonal by Löwdin's method, and our own script averages over energy, so counts and shares are approximate.", "A shell's centre is the mean energy of the middle 80% of its filled states, over all its element's atoms, and its marks are the means around their 10% and 90% points. Its count includes its share of the bonds, so a formally empty shell has one too.", "In our tests against measurement (in arXiv:1505.05245 and arXiv:2007.11150), r²SCAN put the d states of Zn and Cd 1.6 to 3.2 eV too high.", "Energies are from the valence-band top, and states are counted down to −17 eV. A shell may have gaps between its marks, so its centre is a mean and needn't be a level. Weight in a distant band can pull a mark far out, and the centre too.", "The shares of the highest filled and the lowest empty state are means over any states that are degenerate with them. Those within 0.3 eV can differ, since a flatter band nearby can outweigh that state.", "The empty d shell of Cs isn't projected on, so the other atoms' shares take in part of that weight.", "These states are calculated without spin–orbit coupling, which would split Cs 5p."], "caution": "Some of these results are doubtful; see the notes after them.", "structure": {"cell": {"a": 6.332, "b": 17.154, "c": 6.372}, "sites": [["Cs", "8j", 0.2462, 0.3227, 0], ["Mg", "4a", 0, 0, 0.25], ["Zn", "4b", 0.5, 0, 0.25], ["As", "8j", 0.2393, 0.5828, 0]], "relaxed_in": "r²SCAN+rVV10", "starting_structure": "a calculated one from the Alexandria database"}, "values": {"filled_shells": {"Cs 5p": {"electrons_per_atom": 5.9, "centre_eV": -9.64, "lower_mark_eV": -10.5, "upper_mark_eV": -9.1}, "Zn 3d": {"electrons_per_atom": 10.0, "centre_eV": -6.67, "lower_mark_eV": -6.8, "upper_mark_eV": -6.6}, "As 4s": {"electrons_per_atom": 1.8, "centre_eV": -9.98, "lower_mark_eV": -11.0, "upper_mark_eV": -6.6}, "As 4p": {"electrons_per_atom": 4.8, "centre_eV": -1.69, "lower_mark_eV": -4.1, "upper_mark_eV": -0.4}}, "shares_within_0.3_eV_of_the_valence_band_top_percent": {"As 4p": 91, "Zn 3d": 2, "the rest": 7}, "shares_within_0.3_eV_of_the_conduction_band_bottom_percent": {"As 4p": 4, "the rest": 96}, "shares_of_the_highest_filled_state_percent": {"As 4p": 93, "Zn 3d": 2, "the rest": 5}, "shares_of_the_lowest_empty_state_percent": {"As 4p": 2, "the rest": 97}}, "ground_state": {"method": "r²SCAN+rVV10", "program": "our DFT code", "energy_above_hull_meV_per_atom": 14, "magnetic_order": "none"}, "notes_on_the_results": {"notes": ["The highest energy at which Cs 5p holds most of the states is −8.97 eV, and the next band begins 2.05 eV above that.", "The rest of the states lies in shells that aren't named, such as most elements' outer s, or in no orbital, as between the atoms. At the conduction-band bottom it is so large that the named shells are a poor description. Most metals' empty p shells aren't projected on, so their neighbours' counts and shares take in part of that weight.", "The remaining notes are on the crystal's structure and ground state.", "The crystal's strongest bonds, judged by their lengths, formed layers before its relaxation, and now form a three-dimensional network.", "At its size, the gap in r²SCAN+rVV10 is typically 20 to 40% too narrow, by our tests, and can be under half the real one."]}, "run_times": {"this_property": ["Our DFT code, r²SCAN+rVV10 single point with density of states (12 atoms, 5×5×5 k-mesh, 10×10×10 k-mesh for the density of states): 40 s on 16 vCPUs (Intel Xeon)."]}}